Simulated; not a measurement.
{"formula": "ZrCrAs", "space_group": "P-62m", "property": "Bader charges", "method": {"name": "r²SCAN, with Bader's analysis of the density", "program": "our DFT code", "known_error": "In our tests on over 100 crystals, our DFT code's and VASP's mean charges of an element differed by 0.01 e in the median, and by about 0.3 e at most, in perchlorates, where our DFT code's match a calculation with all the electrons."}, "notes": ["Sites are numbered by element in the order of the structure's list, and are given only where an element's atoms differ by 0.05 e or more.", "A Bader charge is not an oxidation state: in a salt it's usually smaller, and in an alloy it also counts how the atoms share the space.", "Our own script averages the atoms' charges, and gives any maximum of the density on a bond between two like atoms of a non-metal or metalloid to those atoms.", "Electrons between the atoms, as in an electride, count as an atom's unless the density has a maximum there.", "The remaining notes are on the crystal's structure and ground state.", "r²SCAN puts the magnetic metals Cr, Fe and Co too low in energy beside many of their compounds, so one that has been made can seem unstable, most of all where that element is among its competing phases.", "r²SCAN can give a metal moments that are too large, or that the real one lacks, and can choose the wrong order.", "r²SCAN's large moments on Cr made several metals' volumes over 5% too large in our tests."], "structure": {"cell": {"a": 6.783, "c": 3.795}, "sites": [["Zr", "3f", 0.4124, 0, 0], ["Cr", "3g", 0.7536, 0, 0.5], ["As", "1a", 0, 0, 0], ["As", "2d", "1/3", "2/3", 0.5]], "relaxed_in": "r²SCAN", "starting_structure": "a guess, made by putting other elements into a known structure and scaling its cell"}, "values": {"mean_charges_e": {"Zr": 1.34, "Cr": 0.35, "As": -1.69}, "charges_of_unlike_sites_e": {"As1": -1.58, "As2": -1.75}, "mean_basin_volumes_Å3": {"Zr": 15.0, "Cr": 13.5, "As": 21.8}}, "ground_state": {"method": "r²SCAN", "program": "our DFT code", "energy_above_hull_meV_per_atom": 141, "magnetic_order": "ferromagnetic"}, "run_times": {"this_property": ["Our DFT code, r²SCAN single point with Bader charges (9 atoms, 832 k-points, spin-polarised): 2.2 min on 4 vCPUs (AMD EPYC)."]}}